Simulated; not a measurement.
{"formula": "AgZnAlF6", "space_group": "P-31c", "property": "point defect", "of": {"defect": "Zn vacancy"}, "method": {"name": "r²SCAN supercell at one k-point, searched from several starting structures in PBEsol, corrected for its size, and set against HSE06's band edges", "program": "VASP 6.6.1, with our DFT code for the band edges and the permittivity, and pydefect 0.10.1 for the correction"}, "notes": ["Charges from +2 to −2 were calculated, in a supercell of 72 atoms whose images lie 10.2 Å apart. There, at one mean-value k-point, away from Γ, VASP relaxed 13 defect structures with PBEsol, and then, with r²SCAN, the best at each charge that the defect held. A relaxation stops, often at its first step in the second functional, once it is predicted to gain under 4 meV more in the first or 8 meV in the second, and that gain is counted. One that runs out of steps may have up to 50 meV left. The size correction (after Kumagai and Oba) uses a static permittivity of 5.9 to 6.0 by axis.", "The remaining notes are on the crystal's structure and ground state.", "r²SCAN puts Cu's and Ag's filled d levels too high, so such a compound's gap is typically 1 to 2 eV too narrow, and can close."], "caution": "Some of these results are doubtful; see the notes after them.", "structure": {"cell": {"a": 5.159, "c": 10.248}, "sites": [["Ag", "2b", 0, 0, 0], ["Zn", "2c", "1/3", "2/3", 0.25], ["Al", "2d", "2/3", "1/3", 0.25], ["F", "12i", 0.0313, 0.3894, 0.6501]], "relaxed_in": "r²SCAN", "starting_structure": "a calculated one from the Alexandria database"}, "values": {"stable_charges": null, "transition_levels": null, "formation_energy_with_fermi_level_at_valence_band_top_eV": null, "formation_energy_with_fermi_level_in_mid_gap_eV": null}, "ground_state": {"method": "r²SCAN", "program": "our DFT code", "energy_above_hull_meV_per_atom": 32, "magnetic_order": "none"}, "notes_on_the_results": {"notes": ["The band edges are HSE06's, by our DFT code, 4.6 eV apart. Aligned by the mean electrostatic potential, HSE06's valence-band top lies 1.14 eV below r²SCAN's, and its conduction-band bottom 0.56 eV above r²SCAN's, whose gap is 2.94 eV with the supercell's settings. Unless it is said below, a deep level stays put while those edges move, so its depth changes by that edge's shift.", "The defect's levels aren't settled, since at a charge of 0 a run didn't finish or didn't settle.", "The study goes on without counting those runs of the defect, so none of the numbers below is settled. That leaves no calculated state at a charge of 0, though one there may be stable. It may lie far lower, so any formation energy below may be far too high, and any charge beyond those that were calculated is a guess. As the Fermi level rises through the gap, the defect's charge goes from 0 to −1, then −2. (0/−1) isn't settled: at a charge of 0, a state that holds its hole may be missing. (−1/−2) lies 2.89 eV above the valence-band top and 1.75 eV below the conduction-band bottom: its hole traps itself on a single Ag (one with 4 F neighbours). That comes from the closed shell's own orbital, counted from the band edge, which avoids the self-interaction that spreads such a carrier. This level moves with that edge, so HSE06's shift is no part of its depth. It isn't known whether the defect can turn positive.", "At a charge of −2, its 6 nearest F (at first 2.03 Å away) move about 0.15 Å outwards. At a charge of −1 the defect has the trapped hole. 84% of its orbital is on one Ag. The Ag's 4 bonds to F, of 2.27 to 2.50 Å, change by between −0.20 and +0.01 Å.", "Formation energy, not settled: −0.69 eV with the Fermi level in mid-gap (1.38 eV or less at the valence-band top and −4.77 eV at the conduction-band bottom), under the conditions of growth that favour the defect most, with a chemical potential, counted from the element at 0 K, of −4.68 eV for Zn, in equilibrium with solid AlF₃ from the Materials Project, solid ZnF₂ from the Materials Project, solid Ag₂AlF₅ from Alexandria and solid AgF₂ from the Materials Project. Under the conditions that favour it least, it costs 1.58 eV more. Where the energy is below zero, the defect would form until it had moved the Fermi level. These energies put the crystal 32 meV per atom above its competing phases of other formulas, so it is taken as level with them, which narrows the chemical potentials' range or fixes them.", "At a charge of −1 the defect can capture an electron from the conduction-band bottom, which frees 1.75 eV. Its luminescence isn't settled, since its levels aren't, so these numbers are only for information. The atoms then move, by 5.5 amu^½ Å in mass-weighted distance, and give 1.52 eV to phonons, so the emission peaks at 0.24 eV. Of that relaxation, 0.45 eV is the correction for the cell's size, mostly for the ions' polarisation beyond it. The motion and its forces are only those within the cell. By the forces that set off that motion, the phonons' mean energy is 56 meV, and so the Huang–Rhys factor is 27. That makes the band 0.68 eV wide at half its height in the cold, and 0.77 eV at 300 K. The two states' parabolas cross 0.01 eV up, which is the classical barrier to capture without light. Any error in HSE06's gap passes into these energies.", "At a charge of 0 at least one starting structure didn't settle, or rearranged the whole cell, and is left out. At a charge of 0 or above, the vacancy's holes can bond the anions around it in many ways. So further starting structures brought those anions together, or moved one towards the empty site. The most promising new structures, if any, were also relaxed in r²SCAN, and count where it finds them clearly lower. A still lower one isn't ruled out.", "These further numbers aren't settled. A state at a charge of 0 isn't counted, since some of the charge is in a band. If it is counted, then by r²SCAN's own states, at 0, −1 and −2, without the trapped one, (0/−2) lies 1.14 eV above the valence-band top, and the metastable (0/−1) lies 1.30 eV above the valence-band top. A carrier in a wide orbital is counted from its band edge there, and moves with it from r²SCAN to HSE06. The energy of so spread a hole depends on the cell. At its one k-point, the perfect crystal's highest filled level lies 0.03 eV below the valence-band top."], "on_the_method": {"known_error": "This sort of defect wasn't checked systematically, but donors' levels deeper than 0.1 eV were 0.4 eV from measured ones on average, and anion vacancies' 0.6 eV; formation energies were 0.5 eV off for Schottky and Frenkel pairs, nearly all in halides, and a like calculation of neutral oxygen vacancies was 0.8 eV off."}}, "run_times": {"this_property": ["Our DFT code, r²SCAN single point, 2 runs (18 atoms): 7 s (48 k-points) and 13 s (196 k-points) on 4 vCPUs (AMD EPYC).", "Our DFT code, HSE06 single point with band energies (18 atoms, 32 k-points, bands at 2 k-points): 34 s on 16 vCPUs (Intel Xeon).", "Our DFT code, r²SCAN single point with band energies (18 atoms, 108 k-points, bands at 4 k-points): 12 s on 4 vCPUs (AMD EPYC).", "Our DFT code, r²SCAN DFPT Γ-point phonons, permittivity and Born charges with their ground state (18 atoms, 48 k-points, further k-points of its own for the field's response): 45 s on 16 vCPUs (AMD EPYC).", "pydefect, finite-size charge corrections, 15 runs: 2 to 5 s each on 4 vCPUs, summing to 44 s.", "Its runs, timed or not, include those on the perfect crystal, and any on an element, but not those behind its hull of competing phases."]}}